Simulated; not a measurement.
{"material": "amorphous SiO₂/largely crystalline HfO₂ with an oxide layer of 75% W and 25% Y", "family": "dipole layers between amorphous silica and largely crystalline hafnia", "design": {"dopant": "Y", "codopant": "W", "share": 75}, "added_cations_1e14_per_cm2": {"W": 5.44, "Y": 1.81}, "method": "Learned potentials made this structure. NEP89 quenched the two films, and PET-MAD relaxed them, and then, with every mass set to 25 u, melted the middle of the stack at 5000 K, held it at 3200 K for 4.5 ps, cooled it to 1400 K in 9 ps and then to 100 K, and relaxed it. r²SCAN at 500 eV (PAW, Γ point, dipole correction) then relaxed it for up to 12 steps, towards 0.12 eV/Å. Atoms tagged 0 stayed where the potentials put them, and those tagged 2 moved as one body. The undoped stacks' and crystalline oxides' values were calculated beforehand in the DFT code, with the same PAW files. A threshold shift is the vacuum step of a blank, which is the same stack with a layer of HfO₂, less this stack's.", "check_against_measurements": "This method missed its check: for six elements, differences between mean shifts were 0.32 V off, where 0.25 was allowed and predicting no change gives 0.44. That supports a large change's direction, and not its size. The other quantities are unchecked. No measured shift was compared for W. Measured with Y alone, in other stacks: −0.14 V for 0.1 nm of its oxide, and −0.22 V for 0.7 nm (Zheng et al., IEEE Transactions on Electron Devices, 2022).", "limits": "There is no silicon channel, gate metal or fixed charge, and the layer was put at the interface by hand. The potentials have no explicit long-range electrostatics. PET-MAD's energies favour large dipoles more than r²SCAN's do, so it probably exaggerates differences between layers. The slab's free faces can set its gap. The melt's height is fixed by an assumed volume for each oxide, which the added thickness mostly repeats.", "note": "This is one small glass. Its step scatters from glass to glass by 0.6 to 1.2 V, depending on the layer, so only the mean of many is a prediction. A state's shares are as the DFT code divides it among the atoms, and another division would give other shares.", "zero_of_the_shifts": "The blank only adds HfO₂ to HfO₂, which should shift nothing, yet its vacuum step lies 0.26 ± 0.05 V from that of the stack with no layer, for an unknown cause. So the zero of these shifts is unsure by about that much, and those from the blank were mostly more negative than the measured ones. This layer's mean shift is negative from the blank and positive from the stack with no layer, so the calculation doesn't show which way it moves a threshold.", "threshold_shift_of_all_cells_V": {"mean": -0.235, "standard_error": 0.076, "cells": 127, "mean_from_the_stack_with_no_layer": 0.027}, "r2SCAN": {"vacuum_step_hafnia_less_silica_eV": -1.923, "slab_gap_eV": 2.592, "highest_filled_state_shares": {"Si": 0.03, "O": 0.95, "Hf": 0.0, "W": 0.0, "Y": 0.01}, "lowest_empty_state_shares": {"Si": 0.01, "O": 0.4, "Hf": 0.03, "W": 0.56, "Y": 0.0}, "threshold_shift_V": 0.443, "largest_force_left_eV_per_angstrom": 0.066, "dopants": {"W": {"effective_coordination_number": 4.96, "oxygen_bond_angstrom": 1.862, "share_of_its_oxygens_on_Si": 0.19, "share_of_its_oxygens_on_Hf": 0.52}, "Y": {"effective_coordination_number": 4.66, "oxygen_bond_angstrom": 2.206, "share_of_its_oxygens_on_Si": 0.4, "share_of_its_oxygens_on_Hf": 0.4}}, "Si_O_Si_bridges": 43, "oxygens_on_one_Si": 10, "O_O_bonds": 0}, "structure_from_the_learned_potentials": {"cell_angstrom": [10.5, 10.5, 30.0], "elements": "Si O Si O O O O O O Si O O Si O O O Si O O O Si O O O Si O O O O O Si O Si Si Si Si Si Si O O O O O Si Si O O O Si O O Si O Si Si O O Si O Si O O O O Si O O O O O Si O O Hf O O O O O O O O Hf Hf O Hf O O Hf O O O O O O O O O Hf Hf Hf Hf Hf Hf Hf O Hf O O O O O Hf Hf Hf Hf O O O Hf O O O Hf O O O Hf O O O O O Hf Hf O O O O Hf O Hf O O O O O O O O O O O O O W O O O Y O O W O O W Y W O W O W O", "tags": "00101001100001000111111100000101000011100011011011010110011001000110111021122122111211212121211222121211122111121121221122221122221212211212122111111111111111111111111111111", "positions_angstrom": [[4.132, 8.754, 5.91], [2.688, 8.373, 5.208], [1.214, 9.291, 13.277], [7.721, 10.191, 6.271], [0.736, 9.526, 14.829], [3.812, 10.216, 6.517], [1.936, 1.716, 6.028], [1.732, 2.352, 10.584], [6.333, 0.356, 14.701], [5.612, 3.394, 6.621], [0.353, 2.418, 8.118], [10.269, 0.332, 6.624], [8.254, 7.881, 8.445], [9.042, 2.801, 10.348], [8.756, 3.938, 7.88], [3.432, 5.638, 8.328], [9.342, 2.672, 8.711], [3.533, 0.48, 10.62], [3.398, 6.479, 11.85], [6.537, 2.088, 10.241], [4.301, 7.62, 11.141], [6.457, 4.732, 10.368], [8.387, 0.411, 11.298], [1.469, 6.594, 10.143], [0.407, 1.832, 6.579], [3.043, 1.366, 8.297], [9.001, 9.326, 8.428], [4.945, 4.82, 6.198], [0.233, 7.231, 5.529], [1.456, 7.778, 12.78], [9.237, 6.753, 5.968], [3.657, 7.863, 9.667], [8.638, 3.799, 6.253], [2.546, 6.866, 8.953], [3.883, 5.871, 6.773], [1.753, 7.31, 6.055], [1.754, 6.487, 11.793], [7.83, 1.929, 11.162], [4.158, 3.07, 10.199], [9.83, 2.774, 5.752], [2.514, 5.866, 5.878], [5.71, 3.415, 8.226], [2.464, 10.32, 13.039], [3.791, 10.454, 12.104], [7.04, 8.724, 6.052], [5.331, 7.321, 18.787], [4.414, 8.976, 12.019], [8.46, 1.379, 8.233], [5.687, 3.398, 9.807], [0.046, 9.748, 12.244], [4.424, 7.41, 6.798], [7.563, 6.196, 13.87], [5.634, 8.903, 5.247], [7.059, 6.18, 10.86], [9.413, 0.318, 12.564], [9.16, 6.843, 7.591], [8.917, 5.226, 5.54], [3.067, 1.857, 9.875], [7.979, 7.06, 9.828], [3.354, 1.25, 6.729], [6.888, 8.104, 7.573], [0.962, 5.225, 12.307], [7.098, 3.296, 5.956], [4.581, 2.198, 6.217], [8.854, 0.055, 7.383], [4.803, 1.012, 12.798], [7.194, 2.202, 12.69], [1.863, 7.658, 7.675], [7.864, 5.967, 12.278], [5.809, 7.124, 11.125], [6.001, 1.652, 13.658], [8.114, 7.74, 5.305], [9.197, 1.474, 24.738], [10.43, 9.864, 16.614], [0.189, 4.93, 21.107], [6.388, 1.472, 24.788], [9.198, 4.977, 24.736], [8.157, 8.454, 21.148], [1.458, 3.223, 22.976], [3.954, 8.473, 24.739], [5.398, 8.521, 20.996], [2.842, 8.567, 21.093], [1.664, 8.544, 19.019], [10.492, 10.221, 24.365], [7.764, 2.881, 15.374], [4.364, 3.362, 20.662], [3.948, 1.479, 24.734], [8.119, 4.879, 20.88], [7.826, 1.474, 23.265], [7.963, 1.5, 21.124], [3.989, 6.722, 22.779], [10.169, 3.6, 16.519], [9.204, 8.475, 24.739], [6.092, 3.23, 19.36], [7.891, 6.905, 19.073], [3.945, 4.977, 24.74], [6.387, 4.972, 24.789], [3.983, 3.23, 22.779], [6.642, 5.257, 18.87], [5.242, 6.723, 24.365], [6.829, 8.621, 19.602], [2.577, 4.974, 23.263], [9.531, 3.194, 20.688], [9.389, 6.553, 20.606], [4.077, 6.861, 20.677], [6.708, 3.224, 22.976], [10.495, 6.723, 24.36], [8.082, 4.497, 17.622], [0.394, 10.371, 18.711], [8.537, 2.433, 19.05], [2.864, 10.248, 19.138], [9.234, 3.222, 22.782], [1.554, 4.912, 19.535], [1.647, 1.506, 19.409], [7.825, 4.974, 23.265], [4.181, 10.264, 20.677], [9.237, 10.222, 22.781], [1.139, 4.974, 24.786], [0.141, 8.378, 20.429], [9.605, 10.127, 20.609], [1.138, 1.472, 24.792], [6.394, 8.475, 24.79], [6.712, 10.222, 22.973], [5.238, 3.224, 24.363], [5.397, 2.827, 14.576], [8.509, 9.1, 16.246], [6.713, 6.725, 22.978], [5.245, 10.222, 24.363], [1.462, 10.224, 22.977], [3.988, 10.22, 22.782], [3.581, 4.403, 13.461], [9.238, 6.725, 22.779], [2.588, 6.715, 19.311], [2.581, 8.475, 23.265], [2.574, 1.474, 23.266], [8.119, 10.244, 19.259], [2.915, 4.986, 21.168], [1.464, 6.725, 22.971], [3.301, 8.166, 17.32], [10.488, 3.222, 24.365], [2.869, 1.45, 21.116], [7.83, 8.474, 23.266], [1.145, 8.472, 24.788], [10.407, 6.054, 18.964], [8.718, 6.13, 14.956], [9.441, 1.126, 16.658], [4.068, 6.377, 15.398], [0.146, 1.342, 20.879], [8.539, 10.054, 13.794], [5.72, 10.352, 19.163], [6.205, 5.364, 14.231], [1.445, 3.124, 14.635], [0.472, 3.198, 19.228], [6.904, 1.617, 17.584], [5.393, 1.516, 20.828], [8.465, 2.659, 16.907], [0.476, 8.123, 17.389], [1.716, 1.768, 17.204], [3.496, 3.783, 16.122], [0.996, 3.132, 12.394], [5.914, 8.477, 16.183], [5.316, 5.243, 20.475], [7.326, 9.316, 14.919], [7.038, 7.849, 13.913], [1.534, 4.998, 17.242], [4.733, 7.263, 16.857], [9.828, 5.848, 16.883], [4.6, 4.511, 14.807], [9.93, 1.756, 12.956], [6.865, 1.455, 19.47], [3.003, 3.251, 19.228], [1.621, 3.35, 16.364], [5.508, 5.509, 17.199]]}, "structure_after_r2SCAN": {"cell_angstrom": [10.5, 10.5, 30.0], "elements": "Si O Si O O O O O O Si O O Si O O O Si O O O Si O O O Si O O O O O Si O Si Si Si Si Si Si O O O O O Si Si O O O Si O O Si O Si Si O O Si O Si O O O O Si O O O O O Si O O Hf O O O O O O O O Hf Hf O Hf O O Hf O O O O O O O O O Hf Hf Hf Hf Hf Hf Hf O Hf O O O O O Hf Hf Hf Hf O O O Hf O O O Hf O O O Hf O O O O O Hf Hf O O O O Hf O Hf O O O O O O O O O O O O O W O O O Y O O W O O W Y W O W O W O", "tags": "00101001100001000111111100000101000011100011011011010110011001000110111021122122111211212121211222121211122111121121221122221122221212211212122111111111111111111111111111111", "positions_angstrom": [[4.132, 8.754, 5.91], [2.688, 8.373, 5.208], [1.289, 9.223, 13.038], [7.721, 10.191, 6.271], [0.768, 9.487, 14.552], [3.812, 10.216, 6.517], [1.936, 1.716, 6.028], [1.769, 2.201, 10.564], [6.54, 0.172, 14.532], [5.612, 3.394, 6.621], [0.353, 2.418, 8.118], [10.269, 0.332, 6.624], [8.254, 7.881, 8.445], [9.084, 2.762, 10.354], [8.756, 3.938, 7.88], [3.432, 5.638, 8.328], [9.342, 2.672, 8.711], [3.693, 0.41, 10.534], [3.45, 6.404, 11.822], [6.568, 1.998, 10.147], [4.367, 7.533, 11.12], [6.523, 4.629, 10.33], [8.431, 0.287, 11.066], [1.484, 6.527, 10.13], [0.407, 1.832, 6.579], [3.043, 1.366, 8.297], [9.001, 9.326, 8.428], [4.945, 4.82, 6.198], [0.233, 7.231, 5.529], [1.492, 7.673, 12.714], [9.237, 6.753, 5.968], [3.67, 7.836, 9.682], [8.638, 3.799, 6.253], [2.546, 6.866, 8.953], [3.883, 5.871, 6.773], [1.753, 7.31, 6.055], [1.814, 6.385, 11.758], [7.861, 1.806, 11.054], [4.19, 3.015, 10.219], [9.83, 2.774, 5.752], [2.514, 5.866, 5.878], [5.71, 3.415, 8.226], [2.547, 10.225, 12.868], [3.911, 10.37, 12.016], [7.04, 8.724, 6.052], [5.554, 7.104, 18.405], [4.558, 8.899, 11.974], [8.46, 1.379, 8.233], [5.71, 3.324, 9.793], [0.192, 9.648, 11.911], [4.424, 7.41, 6.798], [7.782, 6.043, 13.664], [5.634, 8.903, 5.247], [7.12, 6.077, 10.775], [9.487, 0.118, 12.293], [9.16, 6.843, 7.591], [8.917, 5.226, 5.54], [3.134, 1.788, 9.869], [7.99, 7.041, 9.797], [3.354, 1.25, 6.729], [6.888, 8.104, 7.573], [1.062, 5.117, 12.309], [7.098, 3.296, 5.956], [4.581, 2.198, 6.217], [8.854, 0.055, 7.383], [4.865, 0.924, 12.776], [7.261, 2.044, 12.567], [1.863, 7.658, 7.675], [8.052, 5.802, 12.087], [5.853, 6.97, 11.109], [6.126, 1.489, 13.578], [8.114, 7.74, 5.305], [9.447, 1.295, 24.306], [10.552, 9.733, 16.345], [0.429, 4.762, 20.689], [6.638, 1.292, 24.356], [9.448, 4.797, 24.304], [8.387, 8.302, 20.716], [1.708, 3.044, 22.544], [4.203, 8.293, 24.307], [5.64, 8.353, 20.563], [3.086, 8.382, 20.662], [1.895, 8.361, 18.644], [10.742, 10.042, 23.933], [8.058, 2.796, 14.956], [4.597, 3.178, 20.237], [4.198, 1.3, 24.302], [8.356, 4.702, 20.452], [8.075, 1.294, 22.833], [8.206, 1.269, 20.685], [4.239, 6.543, 22.347], [10.411, 3.462, 16.101], [9.454, 8.296, 24.306], [6.317, 3.058, 18.944], [8.114, 6.731, 18.674], [4.195, 4.797, 24.308], [6.637, 4.793, 24.357], [4.233, 3.051, 22.347], [6.87, 5.084, 18.464], [5.492, 6.544, 23.933], [7.075, 8.451, 19.172], [2.827, 4.795, 22.831], [9.778, 3.038, 20.262], [9.622, 6.4, 20.189], [4.332, 6.674, 20.258], [6.958, 3.044, 22.543], [10.745, 6.544, 23.928], [8.326, 4.359, 17.233], [0.611, 10.201, 18.374], [8.774, 2.262, 18.645], [3.091, 10.077, 18.736], [9.484, 3.043, 22.349], [1.796, 4.743, 19.112], [1.882, 1.341, 19.012], [8.075, 4.794, 22.832], [4.428, 10.09, 20.248], [9.487, 10.042, 22.349], [1.388, 4.795, 24.354], [0.362, 8.214, 20.047], [9.825, 9.984, 20.182], [1.388, 1.293, 24.36], [6.644, 8.296, 24.358], [6.961, 10.043, 22.541], [5.487, 3.044, 23.931], [5.639, 2.625, 14.6], [8.672, 8.908, 15.983], [6.963, 6.545, 22.546], [5.495, 10.042, 23.931], [1.711, 10.044, 22.544], [4.238, 10.041, 22.35], [4.002, 4.227, 13.222], [9.488, 6.546, 22.346], [2.844, 6.534, 18.894], [2.83, 8.295, 22.833], [2.824, 1.295, 22.834], [8.368, 10.052, 18.782], [3.162, 4.803, 20.738], [1.714, 6.546, 22.539], [3.482, 8.045, 16.965], [10.738, 3.043, 23.933], [3.129, 1.288, 20.693], [8.08, 8.294, 22.834], [1.395, 8.293, 24.356], [10.666, 5.927, 18.581], [9.006, 6.044, 14.66], [9.645, 1.009, 16.297], [4.233, 6.241, 15.068], [0.387, 1.195, 20.478], [8.652, 9.747, 13.458], [5.962, 10.191, 18.73], [6.509, 5.142, 14.11], [1.714, 2.867, 14.281], [0.707, 3.034, 18.797], [7.128, 1.508, 17.156], [5.646, 1.339, 20.41], [8.692, 2.559, 16.511], [0.694, 7.961, 17.024], [1.922, 1.55, 16.82], [3.664, 3.62, 15.87], [0.824, 3.03, 12.206], [6.091, 8.32, 15.928], [5.566, 5.056, 20.082], [7.478, 9.102, 14.665], [7.134, 7.625, 13.683], [1.759, 4.831, 16.879], [4.885, 7.098, 16.527], [10.166, 5.754, 16.49], [4.884, 4.34, 14.652], [9.922, 1.529, 12.836], [7.093, 1.29, 19.032], [3.241, 3.067, 18.804], [1.826, 3.146, 16.005], [5.659, 5.292, 16.819]]}, "run_times": ["melt and quench of 2 cells with the learned potential PET-MAD, 64 runs (173 atoms): 2,105 to 6,368 s each on 4 vCPUs (AMD EPYC, Intel Xeon).", "r²SCAN relaxation, 128 runs (173 atoms): 142 to 796 s each on 16 vCPUs (AMD EPYC, Intel Xeon).", "HSE06 single point, 4 runs (173 atoms): 520 to 941 s each on 16 vCPUs (AMD EPYC, Intel Xeon)."]}